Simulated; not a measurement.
{"formula": "VFe2Zn", "space_group": "P4/mmm", "property": "relaxed structure and formation energy", "method": {"name": "r²SCAN", "program": "dft", "known_error": "On magnetic metals in our tests, it missed measured formation enthalpies by 0.08 eV per atom and volumes by 2% on average. Its competing phases and elements may have used any of our builds. Put on one zero, their energies agreed within 0.13 meV per atom in nine of ten, but about one magnetic run in fifty ended in another state."}, "notes": ["A learned potential took the relaxation's first steps, and DFT finished it. No distortion of lower symmetry was looked for, except any that an order of spins or orbitals brings, so the crystal may be unstable against one.", "The hull is built from a list of measured and predicted phases of these elements, in the same method. Most of those were relaxed by a learned potential and then loosely by DFT, which in a few left the potential's cell as it was.", "In our tests the cohesive energies of 22 transition metals missed by 0.4 eV per atom on average, and a compound carries its elements' errors in proportion.", "The states at the Fermi level are averaged over about 0.1 eV.", "The formation energy is relative to bcc V, ferromagnetic bcc Fe and hcp Zn.", "r²SCAN puts the magnetic metals Cr, Fe and Co too low in energy beside many of their compounds, so one that has been made can seem unstable, most of all where that element is among its competing phases. In our tests, the formation energies of CoSb, Co₂P, Zr₂Co, HfCo₂, FeGe, FeSi and Cr₃Si lay about 0.1 to 0.2 eV per atom above measured ones, but those of Pt's alloys with Cr or Fe (CrPt₃, FePt, FePt₃ and Fe₃Pt) lay about as far below.", "r²SCAN can give a metal moments that are too large, or that the real one lacks, and can choose the wrong order."], "structure": {"cell": {"a": 3.028, "c": 5.442}, "sites": [["V", "1a", 0, 0, 0], ["Fe", "2h", 0.5, 0.5, 0.2408], ["Zn", "1b", 0, 0, 0.5]], "relaxed_in": "r²SCAN", "before_relaxation": {"source": "a calculated one from the Alexandria database", "space_group": "P4/mmm", "cell": {"a": 2.883, "c": 5.693}, "sites": [["V", "1a", 0, 0, 0], ["Fe", "2h", 0.5, 0.5, 0.2359], ["Zn", "1b", 0, 0, 0.5]]}}, "values": {"formation_energy_eV_per_atom": 0.009, "energy_above_hull_meV_per_atom": 121, "cohesive_energy_eV_per_atom": 3.86, "band_gap_eV": 0.0, "states_at_fermi_level_per_eV_per_atom": 0.51, "unenhanced_sommerfeld_coefficient_mJ_per_K2_per_mol_of_atoms": 1.2, "density_g_per_cm3": 7.59, "volume_Å3_per_atom": 12.48, "magnetic_order": "antiferromagnetic", "kind_of_order_is_decided_in_this_method": true, "net_moment_μB_per_formula_unit": 0.0, "dimensions_of_bonding": 3, "is_polar": false, "nearest_neighbours_Å": {"V–Fe": 2.51, "Fe–Zn": 2.56}, "neighbours": {"V": "8 Fe at 2.51 Å, 2 Zn at 2.72 Å and 4 V at 3.03 Å", "Fe": "4 V at 2.51 Å, 4 Zn at 2.56 Å and 2 Fe at 2.62 and 2.82 Å", "Zn": "8 Fe at 2.56 Å, 2 V at 2.72 Å and 4 Zn at 3.03 Å"}, "lowest_mixture_of_other_formulas": [{"formula": "VFe3", "space_group": "Immm", "share_of_atoms": 0.667, "formation_energy_eV_per_atom": -0.115, "structure_is_from": "our own calculations"}, {"formula": "VZn3", "space_group": "Pm-3m", "share_of_atoms": 0.333, "formation_energy_eV_per_atom": -0.106, "structure_is_from": "the Materials Project"}], "energy_above_that_mixture_meV_per_atom": 121}, "notes_on_the_results": {"notes": ["Another structure of this formula, one built by analogy with a form of VCo₂Zn, in space group Fm-3m, lies 25 meV per atom above the crystal."]}, "run_times": {"relaxation_and_ground_state": ["The learned potential PET-OMat, first guess at the structure, which DFT may not use (4 atoms): 10 s on 4 vCPUs (AMD EPYC).", "r²SCAN single point, 2 runs (4 atoms, spin-polarised): 9 s (192 k-points) and 37 s (810 k-points, light settings) on 4 vCPUs (AMD EPYC).", "r²SCAN relaxation, 2 runs (4 atoms, spin-polarised): 13 s (720 k-points, 4 steps) and 22 s (810 k-points, 9 steps) on 4 vCPUs (AMD EPYC).", "r²SCAN relaxation, 3 runs (spin-polarised): from 13 s (8 atoms, 360 k-points, 7 steps) to 19 s (4 atoms, 4,096 k-points, 6 steps) on 16 vCPUs (AMD EPYC), summing to 48 s.", "r²SCAN single point, 15 runs (light settings): from 7 s (4 atoms, 810 k-points) to 21 s (8 atoms, 512 k-points, spin-polarised) on 4 vCPUs (AMD EPYC), summing to 3.1 min.", "r²SCAN single point, 3 runs (8 atoms, spin-polarised): from 8 s (512 k-points, light settings) to 13 s (2,048 k-points) on 16 vCPUs (AMD EPYC), summing to 30 s.", "r²SCAN single point with band energies (8 atoms, 2,048 k-points, bands at 207 k-points, spin-polarised): 16 s on 16 vCPUs (AMD EPYC).", "Together these used 44 vCPU-minutes."]}}